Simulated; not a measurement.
{"formula": "C6H8Cl2N2O2Zn", "space_group": "Pc", "property": "band gap", "method": {"name": "HSE06, without phonons or spin–orbit coupling, but for the values that name the coupling", "program": "dft"}, "notes": ["Coordinates of k are in the reciprocal axes of the conventional cell."], "structure": {"cell": {"a": 4.815, "b": 10.34, "c": 9.874, "beta": 102.95}, "sites": [["N", "2a", 0, 0.2068, 0], ["N", "2a", 0.1924, 0.2624, 0.8311], ["H", "2a", 0.1302, 0.0075, 1.0164], ["H", "2a", 0.1844, 0.2917, 0.6216], ["H", "2a", 0.1778, 0.4347, 0.7218], ["H", "2a", 0.375, 0.0794, 0.7973], ["H", "2a", 0.4985, 0.3455, 0.7381], ["H", "2a", 0.7279, 0.3019, 0.1034], ["H", "2a", 0.7382, 0.1319, 0.1221], ["H", "2a", 0.9632, 0.4026, 0.925], ["Zn", "2a", 0.6305, 0.2623, 0.4254], ["C", "2a", 0.0408, 0.3053, 0.9188], ["C", "2a", 0.0863, 0.231, 0.255], ["C", "2a", 0.1339, 0.0986, 0.9641], ["C", "2a", 0.2541, 0.1336, 0.8575], ["C", "2a", 0.2682, 0.3386, 0.7208], ["C", "2a", 0.8682, 0.2177, 0.118], ["O", "2a", 0.3463, 0.2253, 0.2516], ["O", "2a", 0.9984, 0.2466, 0.3641], ["Cl", "2a", 0.5908, 0.4657, 0.4918], ["Cl", "2a", 0.6743, 0.1135, 0.591]], "relaxed_in": "r²SCAN+rVV10", "starting_structure": "a measured one from the Crystallography Open Database"}, "values": {"band_gap_eV": 5.84, "gap_type": "direct", "valence_top_at": "zone-boundary point k = (0.5, 0, 0)", "conduction_bottom_at": "zone-boundary point k = (0.5, 0, 0)", "least_direct_gap_eV": 5.84, "band_gap_with_spin_orbit_eV": 5.84}, "ground_state": {"method": "r²SCAN+rVV10", "program": "dft", "energy_above_hull_meV_per_atom": 198, "band_gap_eV": 4.86, "magnetic_order": "none"}, "notes_on_the_results": {"notes": ["The valence bands are as high at a point near k = (0.43, 0, −0.59), to within 0.01 eV.", "Spin–orbit coupling doesn't change the gap in r²SCAN on this structure, and so is taken not to change HSE06's.", "The remaining notes are on the crystal's structure and ground state.", "Its volume ends 5% smaller than in the measured structure from which it began. The calculation leaves out thermal and zero-point expansion."], "on_the_method": {"known_error": "In our tests on crystals other than halides to which it gave 4 to 6 eV, HSE06 missed 14 measured band gaps by 0.4 eV on average, nearly always too narrow, and 28 edges of absorption by as much, either way."}}, "run_times": {"this_property": ["HSE06 single point with band energies (42 atoms, 12 k-points, bands at 8 k-points): 63 s on 16 vCPUs (AMD EPYC).", "r²SCAN single point (42 atoms, 24 k-points): 25 s on 4 vCPUs (AMD EPYC).", "r²SCAN single point (42 atoms, 84 k-points): 22 s on 16 vCPUs (AMD EPYC).", "r²SCAN single point with band energies, 3 runs (42 atoms, 24 k-points): from 11 s (bands at 11 k-points) to 36 s (bands at 73 k-points) on 16 vCPUs (AMD EPYC), summing to 64 s.", "r²SCAN+SOC single point with band energies (42 atoms, 24 k-points, with a search for the band edges over many further k-points): 2.0 min on 16 vCPUs (AMD EPYC).", "Together these used 74 vCPU-minutes.", "Of these, the runs added for a study of the band edges with spin–orbit coupling (methods run: r²SCAN, r²SCAN+SOC) used 57 vCPU-minutes.", "A calculation may also rest on runs that weren't added for it."]}}